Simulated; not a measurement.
{"material": "amorphous La₀.₈Zr₀.₂O₁.₆ on monolayer MoTe₂", "family": "amorphous insulators on monolayer channels", "design": {"channel": "MoTe2", "host": "La", "guest": "Zr", "share": 0.2, "nitrogen": 0}, "what": "one periodic stack of amorphous La₀.₈Zr₀.₂O₁.₆ and monolayer MoTe₂, with two interfaces", "formula": "La40Mo12Zr10H8O84Te24", "method": "A stack is periodic, with one perfect trigonal prismatic sheet of 12 formula units between the two faces of a film of the insulator. The film was melted and quenched alone by the learned potential PET-MAD, with every mass set to 25 u, and four hydrogens on each face, which extra anions balance (two H₂O in an oxide). Restraints kept it within 21 Å, the anions apart, and each hydrogen on an anion near its face. That potential, with D3's dispersion, laid the sheet on the film and set the stack's height. Then r²SCAN+rVV10 relaxed its atoms for up to about eight steps at Γ, and r²SCAN at one other k-point lined up the sheet and the film's middle by the potentials at their atoms. The insulator's edges are medians over 6 cells of the glass alone, which PET-MAD quenched and r²SCAN relaxed. They are from PBE0 with 1/ε∞ of exact exchange, in one snapshot of PET-MAD's zero-point and 300 K vibrations. The sheet is cut from the 2H crystal, as r²SCAN+rVV10 relaxes that. Its edges are the free sheet's in HSE06, each moved as spin–orbit coupling moves r²SCAN's. The code is our DFT code, but for the crystal, the spin–orbit shifts and the glass's ε∞, which are VASP's.", "check_against_measurements": {"summary": "This method failed its check, against 20 barriers for holes by photoemission on MoS₂ and WS₂ of one or more layers. A change of insulator was 1.31 eV off (root mean square), where 0.5 was allowed and predicting no change gives 1.28. The values were 1.0 eV off, and the worst, one each of TiO₂ and ZnO, 2.5 eV. Three changes of channel on silica were 0.95 eV off, against 0.57. Six conduction edges by internal photoemission were from 0.4 eV too low to 1.4 eV too high. These figures are from before hydrogen was tethered to the anions in the melt. The channel's gap, which the barrier for electrons subtracts, is unchecked, as are the density, the permittivity and the bonds.", "properties": {}}, "caveats": ["The barriers rest on the dipoles of the film's faces, which the potential and the assumed amount of hydrogen set, and the standard errors leave that out. The potential feels no long-range field, and nothing keeps a film unpolarised. So a stack's barriers are for the film's middle, between faces whose own can differ by 2 eV. An insulator that is grown on a sheet may meet it quite differently, and its screening of the sheet's gap isn't included.", "A stack has a gap if r²SCAN gives it over 0.3 eV at its one k-point. The others are averaged in, and the mean is unsound if they are the majority.", "By our own rule, a cell is partly crystallised if its cations' strongest Bragg peak is over half a perfect crystal's. Glassy ones have 0.15 to 0.4 of it, and some lie between.", "The hybrid's gaps of these glasses can miss those of real films by about 2 eV either way. Silica's is 9.9 eV against a measured 8.9 (Afanas'ev and Stesmans, 2000).", "The quick quench leaves defects in some films, such as molecules of water, or silicon with under four anions."], "this_stack": {"electron_barrier_ev": 3.284, "hole_barrier_ev": 0.818, "r2scan_gap_at_one_k_point_ev": 1.101}, "mean_of_all_stacks": {"electron_barrier_ev": 3.114, "hole_barrier_ev": 0.988, "percent_with_a_gap": 100.0}, "partly_crystallised": false, "strongest_bragg_peak_of_the_cations": 0.192, "closest_pair_across_without_hydrogen": {"atoms": "Te–O", "angstrom": 2.81}, "hydrogens_on_no_anion": 0, "oxygens_with_two_or_more_hydrogens": 0, "quench_ps": 14.7, "structure_from_learned_potential": {"lattice_angstrom": [[12.271, 0.0, 0.0], [-6.135, 10.627, 0.0], [0.0, 0.0, 27.253]], "sites_fractional": [["Mo", 0.1607, 0.674, 0.0615], ["Te", 0.8272, 0.3383, 0.9975], ["Te", 0.8283, 0.3379, 0.1316], ["Mo", 0.3301, 0.0061, 0.063], ["Te", 0.9923, 0.6709, 0.997], ["Te", 0.9973, 0.6712, 0.1301], ["Mo", 0.1625, 0.172, 0.0644], ["Te", 0.8276, 0.8352, 0.0011], ["Te", 0.8283, 0.8373, 0.131], ["Mo", 0.3306, 0.5037, 0.0628], ["Te", 0.9944, 0.1713, 0.9998], ["Te", 0.9962, 0.1729, 0.1311], ["Mo", 0.4939, 0.8343, 0.0634], ["Te", 0.1598, 0.5017, 0.9978], ["Te", 0.1616, 0.5071, 0.1247], ["Mo", 0.493, 0.3368, 0.064], ["Te", 0.1617, 0.0032, 0.9992], ["Te", 0.164, 0.0058, 0.1297], ["Mo", 0.6587, 0.6701, 0.0655], ["Te", 0.328, 0.3359, 0.9965], ["Te", 0.3279, 0.3381, 0.1299], ["Mo", 0.8282, 0.0048, 0.0658], ["Te", 0.4956, 0.6693, 0.9972], ["Te", 0.4916, 0.6693, 0.1307], ["Mo", 0.663, 0.1743, 0.0647], ["Te", 0.3303, 0.8386, 0.9961], ["Te", 0.3284, 0.8387, 0.1268], ["Mo", 0.8304, 0.5038, 0.0647], ["Te", 0.4968, 0.1729, 0.9976], ["Te", 0.4943, 0.1711, 0.1297], ["Mo", 0.9962, 0.8371, 0.065], ["Te", 0.6627, 0.5048, 1.0], ["Te", 0.6609, 0.5026, 0.1301], ["Mo", 0.99, 0.3357, 0.0641], ["Te", 0.6599, 0.0049, 0.0004], ["Te", 0.6589, 0.0036, 0.13], ["O", 0.1002, 0.8184, 0.4342], ["O", 0.3188, 0.7115, 0.6156], ["O", 0.0393, 0.0539, 0.8962], ["La", 0.7788, 0.6502, 0.7139], ["La", 0.0838, 0.3324, 0.7406], ["O", 0.8876, 0.5607, 0.325], ["La", 0.4862, 0.6509, 0.6239], ["O", 0.315, 0.4636, 0.5904], ["O", 0.0749, 0.4817, 0.7854], ["La", 0.0039, 0.3846, 0.8592], ["O", 0.1665, 0.2692, 0.5155], ["La", 0.7618, 0.963, 0.7502], ["O", 0.969, 0.1258, 0.6233], ["O", 0.612, 0.3708, 0.347], ["La", 0.0458, 0.2164, 0.4289], ["O", 0.8858, 0.4732, 0.8485], ["O", 0.2464, 0.3934, 0.4202], ["Zr", 0.0337, 0.0386, 0.666], ["O", 0.7066, 0.0414, 0.6867], ["O", 0.6606, 0.7374, 0.7573], ["O", 0.8246, 0.6454, 0.7991], ["O", 0.9044, 0.2822, 0.4627], ["La", 0.7119, 0.601, 0.3287], ["O", 0.4573, 0.2768, 0.6311], ["O", 0.8734, 0.7664, 0.2715], ["Zr", 0.6815, 0.994, 0.327], ["La", 0.294, 0.2691, 0.5865], ["La", 0.6067, 0.2793, 0.5779], ["La", 0.8186, 0.9931, 0.9007], ["O", 0.8095, 0.5811, 0.6387], ["O", 0.09, 0.5902, 0.414], ["La", 0.5792, 0.758, 0.4077], ["O", 0.5608, 0.8698, 0.4884], ["Zr", 0.5157, 0.1772, 0.3659], ["O", 0.8459, 0.9289, 0.8263], ["O", 0.5347, 0.4626, 0.7799], ["La", 0.9992, 0.0669, 0.5408], ["O", 0.3023, 0.1878, 0.7972], ["O", 0.5001, 0.8471, 0.3163], ["La", 0.9278, 0.9356, 0.3323], ["O", 0.3047, 0.418, 0.7469], ["O", 0.2753, 0.7668, 0.245], ["O", 0.8412, 0.517, 0.4218], ["O", 0.1289, 0.8961, 0.8066], ["O", 0.4433, 0.1347, 0.7161], ["O", 0.912, 0.8531, 0.6722], ["O", 0.1167, 0.2837, 0.8231], ["Zr", 0.1997, 0.5182, 0.3807], ["La", 0.827, 0.3603, 0.3594], ["O", 0.8011, 0.1669, 0.8821], ["La", 0.2292, 0.6956, 0.7084], ["O", 0.7184, 0.9945, 0.3971], ["La", 0.3296, 0.4979, 0.4953], ["La", 0.7622, 0.0948, 0.6116], ["O", 0.9953, 0.5686, 0.5967], ["O", 0.9374, 0.3874, 0.2839], ["La", 0.4137, 0.7727, 0.8514], ["La", 0.3367, 0.9972, 0.7834], ["O", 0.2556, 0.8897, 0.702], ["La", 0.3635, 0.089, 0.4782], ["O", 0.9444, 0.6926, 0.5094], ["La", 0.2504, 0.761, 0.4611], ["O", 0.5128, 0.5293, 0.2808], ["O", 0.784, 0.3008, 0.6372], ["O", 0.2758, 0.4597, 0.3248], ["Zr", 0.0006, 0.6838, 0.3831], ["O", 0.467, 0.9975, 0.8678], ["O", 0.3817, 0.0941, 0.3159], ["La", 0.0734, 0.0486, 0.8099], ["O", 0.6539, 0.2491, 0.4233], ["La", 0.3775, 0.6398, 0.2751], ["O", 0.4234, 0.2446, 0.4151], ["O", 0.8807, 0.7567, 0.3887], ["Zr", 0.6796, 0.826, 0.5265], ["O", 0.7938, 0.1747, 0.7767], ["O", 0.6226, 0.8619, 0.5947], ["O", 0.2243, 0.6411, 0.3255], ["La", 0.6745, 0.6964, 0.8409], ["O", 0.446, 0.6118, 0.822], ["O", 0.4338, 0.2714, 0.527], ["La", 0.629, 0.4172, 0.4488], ["O", 0.5476, 0.5441, 0.3933], ["O", 0.5418, 0.5479, 0.6849], ["Zr", 0.9013, 0.4886, 0.6653], ["O", 0.8497, 0.0624, 0.2944], ["O", 0.4127, 0.9975, 0.4087], ["Zr", 0.6639, 0.1102, 0.8308], ["O", 0.3496, 0.6496, 0.424], ["O", 0.2226, 0.1612, 0.6753], ["O", 0.5451, 0.1054, 0.52], ["La", 0.6934, 0.1036, 0.4651], ["O", 0.7354, 0.4047, 0.5165], ["La", 0.3421, 0.373, 0.832], ["O", 0.5663, 0.4682, 0.8766], ["O", 0.0635, 0.4636, 0.6748], ["La", 0.9371, 0.4854, 0.4919], ["La", 0.3254, 0.0359, 0.6465], ["O", 0.7956, 0.0351, 0.5295], ["La", 0.0346, 0.6645, 0.8048], ["O", 0.9933, 0.0897, 0.7334], ["La", 0.6968, 0.4236, 0.8132], ["O", 0.8607, 0.8436, 0.5426], ["O", 0.7303, 0.7684, 0.4614], ["O", 0.5908, 0.939, 0.8028], ["La", 0.4552, 0.9024, 0.5648], ["O", 0.588, 0.2037, 0.801], ["O", 0.1782, 0.4818, 0.2409], ["O", 0.1718, 0.6209, 0.8764], ["O", 0.9952, 0.6348, 0.7156], ["O", 0.5296, 0.6462, 0.536], ["La", 0.1525, 0.5203, 0.5951], ["O", 0.6268, 0.8165, 0.8908], ["Zr", 0.9162, 0.8095, 0.4651], ["La", 0.3824, 0.3663, 0.3582], ["O", 0.2893, 0.898, 0.525], ["La", 0.0482, 0.5989, 0.2683], ["O", 0.7079, 0.8115, 0.3377], ["O", 0.7499, 0.4192, 0.7231], ["O", 0.0757, 0.1499, 0.3497], ["O", 0.2883, 0.7792, 0.7891], ["O", 0.105, 0.7796, 0.3249], ["O", 0.0291, 0.3527, 0.3694], ["Zr", 0.4745, 0.5955, 0.7461], ["O", 0.6531, 0.1426, 0.3324], ["La", 0.0407, 0.2791, 0.2912], ["O", 0.0059, 0.9978, 0.4603], ["La", 0.9546, 0.7465, 0.5911], ["O", 0.415, 0.6845, 0.7042], ["La", 0.4206, 0.3135, 0.7149], ["O", 0.1138, 0.0058, 0.5984], ["O", 0.188, 0.5705, 0.5102], ["La", 0.3214, 0.89, 0.326], ["La", 0.6586, 0.1982, 0.7117], ["O", 0.5267, 0.0686, 0.6206], ["H", 0.8423, 0.7808, 0.2411], ["H", 0.5106, 0.4856, 0.2511], ["H", 0.1671, 0.4776, 0.2057], ["H", 0.2982, 0.8122, 0.2143], ["H", 0.0988, 0.0604, 0.9206], ["H", 0.4454, 0.0308, 0.8957], ["H", 0.5774, 0.4593, 0.9111], ["H", 0.1568, 0.6384, 0.9095]]}, "structure_after_r2scan": {"lattice_angstrom": [[12.271, 0.0, 0.0], [-6.135, 10.627, 0.0], [0.0, 0.0, 27.253]], "sites_fractional": [["Mo", 0.1896, 0.7103, 0.062], ["Te", 0.8572, 0.3619, 0.9945], ["Te", 0.8541, 0.3592, 0.1333], ["Mo", 0.3739, 0.028, 0.062], ["Te", 0.0207, 0.6933, 0.9945], ["Te", 0.0253, 0.6936, 0.1326], ["Mo", 0.1888, 0.2086, 0.0638], ["Te", 0.8561, 0.8558, 0.9968], ["Te", 0.8553, 0.8598, 0.1322], ["Mo", 0.372, 0.5256, 0.064], ["Te", 0.0237, 0.1963, 0.9948], ["Te", 0.0219, 0.1926, 0.133], ["Mo", 0.5074, 0.842, 0.0619], ["Te", 0.1887, 0.5242, 0.0036], ["Te", 0.1888, 0.5291, 0.1213], ["Mo", 0.5052, 0.3417, 0.0632], ["Te", 0.1901, 0.027, 0.0041], ["Te", 0.1927, 0.0279, 0.1239], ["Mo", 0.6863, 0.7072, 0.0636], ["Te", 0.3547, 0.3595, 0.9946], ["Te", 0.3555, 0.359, 0.1328], ["Mo", 0.8716, 0.0272, 0.0633], ["Te", 0.5227, 0.6903, 0.9927], ["Te", 0.5209, 0.693, 0.1328], ["Mo", 0.6894, 0.2103, 0.063], ["Te", 0.357, 0.8593, 0.9931], ["Te", 0.3587, 0.8617, 0.1296], ["Mo", 0.8724, 0.5268, 0.0641], ["Te", 0.5244, 0.1949, 0.9932], ["Te", 0.5225, 0.1922, 0.1321], ["Mo", 0.0101, 0.8452, 0.0647], ["Te", 0.6889, 0.5255, 0.0044], ["Te", 0.6874, 0.5249, 0.1239], ["Mo", 0.0046, 0.3434, 0.0643], ["Te", 0.6883, 0.0272, 0.0037], ["Te", 0.6885, 0.026, 0.1231], ["O", 0.161, 0.8333, 0.4187], ["O", 0.2995, 0.6909, 0.6107], ["O", 0.0467, 0.0492, 0.9017], ["La", 0.7654, 0.6476, 0.7127], ["La", 0.0747, 0.3306, 0.7436], ["O", 0.886, 0.5688, 0.3275], ["La", 0.4668, 0.64, 0.622], ["O", 0.2994, 0.4487, 0.5882], ["O", 0.0726, 0.4881, 0.788], ["La", 0.0023, 0.3915, 0.861], ["O", 0.1518, 0.2379, 0.5133], ["La", 0.7681, 0.9568, 0.7482], ["O", 0.9651, 0.12, 0.6219], ["O", 0.6068, 0.3741, 0.3429], ["La", 0.0292, 0.1981, 0.4291], ["O", 0.8779, 0.4738, 0.849], ["O", 0.2267, 0.3835, 0.4214], ["Zr", 0.0229, 0.0324, 0.6672], ["O", 0.7035, 0.0342, 0.6862], ["O", 0.6495, 0.7321, 0.7574], ["O", 0.8121, 0.6374, 0.7984], ["O", 0.8914, 0.2628, 0.467], ["La", 0.7022, 0.6011, 0.3332], ["O", 0.4516, 0.2741, 0.6282], ["O", 0.8624, 0.7475, 0.2665], ["Zr", 0.6837, 0.9891, 0.3282], ["La", 0.288, 0.2613, 0.582], ["La", 0.6012, 0.2774, 0.5766], ["La", 0.8262, 0.9986, 0.897], ["O", 0.8038, 0.5795, 0.6385], ["O", 0.0497, 0.5649, 0.415], ["La", 0.5547, 0.7534, 0.4067], ["O", 0.5519, 0.8621, 0.4865], ["Zr", 0.5259, 0.185, 0.3641], ["O", 0.8492, 0.9224, 0.826], ["O", 0.5288, 0.4588, 0.7785], ["La", 0.9863, 0.0406, 0.5413], ["O", 0.2982, 0.1846, 0.7966], ["O", 0.4946, 0.84, 0.3276], ["La", 0.9317, 0.9343, 0.3258], ["O", 0.2962, 0.4127, 0.7478], ["O", 0.2687, 0.7524, 0.2435], ["O", 0.8227, 0.554, 0.4238], ["O", 0.1245, 0.8967, 0.8083], ["O", 0.4333, 0.1299, 0.7128], ["O", 0.8786, 0.8647, 0.6884], ["O", 0.1128, 0.2844, 0.8284], ["Zr", 0.1771, 0.5111, 0.3847], ["La", 0.83, 0.3684, 0.3552], ["O", 0.7964, 0.1739, 0.8834], ["La", 0.2155, 0.6878, 0.7053], ["O", 0.7271, 0.9935, 0.397], ["La", 0.3113, 0.4873, 0.4947], ["La", 0.7541, 0.0835, 0.6097], ["O", 0.9888, 0.5615, 0.5986], ["O", 0.9547, 0.41, 0.28], ["La", 0.3938, 0.7644, 0.8459], ["La", 0.3309, 0.9992, 0.7807], ["O", 0.2433, 0.8839, 0.6999], ["La", 0.3612, 0.0822, 0.4747], ["O", 0.9861, 0.7111, 0.4996], ["La", 0.1991, 0.7304, 0.4792], ["O", 0.499, 0.5261, 0.2852], ["O", 0.7789, 0.295, 0.6357], ["O", 0.2564, 0.4564, 0.3288], ["Zr", 0.0017, 0.6929, 0.3832], ["O", 0.4587, 0.989, 0.8651], ["O", 0.387, 0.0798, 0.3195], ["La", 0.0746, 0.0523, 0.8111], ["O", 0.6752, 0.2778, 0.4234], ["La", 0.361, 0.6325, 0.2803], ["O", 0.422, 0.2417, 0.4123], ["O", 0.8994, 0.7821, 0.3872], ["Zr", 0.663, 0.8114, 0.5249], ["O", 0.7909, 0.1665, 0.7761], ["O", 0.6084, 0.8487, 0.5929], ["O", 0.2038, 0.6373, 0.3299], ["La", 0.673, 0.6945, 0.8403], ["O", 0.4406, 0.609, 0.8229], ["O", 0.4304, 0.267, 0.5232], ["La", 0.6127, 0.423, 0.4506], ["O", 0.5246, 0.5391, 0.3953], ["O", 0.5296, 0.5425, 0.6841], ["Zr", 0.8882, 0.4815, 0.6662], ["O", 0.8488, 0.0594, 0.2918], ["O", 0.4577, 0.0274, 0.4123], ["Zr", 0.6649, 0.1045, 0.8303], ["O", 0.3193, 0.6428, 0.4303], ["O", 0.2159, 0.1527, 0.6701], ["O", 0.5438, 0.1029, 0.5196], ["La", 0.678, 0.0963, 0.4593], ["O", 0.7266, 0.4261, 0.5198], ["La", 0.341, 0.3729, 0.8319], ["O", 0.5654, 0.4647, 0.8764], ["O", 0.049, 0.4552, 0.6781], ["La", 0.9068, 0.4555, 0.4851], ["La", 0.3132, 0.0267, 0.6432], ["O", 0.7878, 0.0161, 0.5296], ["La", 0.021, 0.6648, 0.8029], ["O", 0.0014, 0.1018, 0.7352], ["La", 0.6869, 0.4131, 0.8105], ["O", 0.8387, 0.8104, 0.539], ["O", 0.7042, 0.7465, 0.4584], ["O", 0.61, 0.9257, 0.8161], ["La", 0.4514, 0.9021, 0.5634], ["O", 0.5799, 0.1888, 0.7977], ["O", 0.2088, 0.445, 0.234], ["O", 0.1732, 0.6226, 0.8818], ["O", 0.9836, 0.6309, 0.7159], ["O", 0.5113, 0.6333, 0.5343], ["La", 0.1276, 0.4891, 0.5966], ["O", 0.6677, 0.807, 0.9088], ["Zr", 0.8853, 0.7873, 0.4639], ["La", 0.3658, 0.3588, 0.3591], ["O", 0.279, 0.9052, 0.5324], ["La", 0.0381, 0.6238, 0.268], ["O", 0.706, 0.8097, 0.3366], ["O", 0.7403, 0.4085, 0.722], ["O", 0.0786, 0.1486, 0.3487], ["O", 0.2818, 0.7779, 0.7865], ["O", 0.0949, 0.7907, 0.3216], ["O", 0.0104, 0.3406, 0.3707], ["Zr", 0.4656, 0.5903, 0.7455], ["O", 0.6671, 0.1484, 0.3343], ["La", 0.0424, 0.2837, 0.292], ["O", 0.9858, 0.9729, 0.4605], ["La", 0.9507, 0.7289, 0.5851], ["O", 0.3991, 0.6747, 0.7044], ["La", 0.4105, 0.3085, 0.7115], ["O", 0.0762, 0.9619, 0.6049], ["O", 0.1415, 0.5253, 0.5115], ["La", 0.3108, 0.8808, 0.3455], ["La", 0.6481, 0.1859, 0.7088], ["O", 0.5227, 0.0628, 0.6211], ["H", 0.8168, 0.7567, 0.2396], ["H", 0.4867, 0.4732, 0.257], ["H", 0.1718, 0.4588, 0.2052], ["H", 0.3104, 0.826, 0.223], ["H", 0.0841, 0.0034, 0.916], ["H", 0.4328, 0.0303, 0.8886], ["H", 0.5836, 0.4604, 0.9106], ["H", 0.1635, 0.6451, 0.9149]]}, "definitions": "The barrier for holes is the channel's valence edge less the insulator's, and that for electrons is the insulator's conduction edge less the channel's. By our own rule, the glass's valence edge passes over one filled level for every 20 anions, which in oxides usually puts it 0.2 to 0.7 eV under the highest, and with nitrogen can put it further. Its conduction edge passes over up to as many empty levels that are spread over fewer than ten atoms.", "run_times": ["r²SCAN and HSE06 on the channel in our DFT code, 2 runs (3 to 12 atoms): 17 to 235 s each on 16 vCPUs (AMD EPYC, Intel Xeon).", "melt, quench and vibrations of the glass with PET-MAD, 6 runs (91 atoms): 1,679 to 1,784 s each on 4 vCPUs (AMD EPYC).", "r²SCAN relaxation of the glass in our DFT code, 6 runs (91 atoms): 136 to 759 s each on 16 vCPUs (AMD EPYC, Intel Xeon).", "levels of the glass in our DFT code, once with HSE06 and twice with dielectric-dependent PBE0, 6 runs (91 atoms): 269 to 463 s each on 16 vCPUs (AMD EPYC, Intel Xeon).", "melt and quench of the film with PET-MAD, 16 runs (142 atoms): 1,518 to 3,290 s each on 4 vCPUs (AMD EPYC).", "relaxation of the sheet on the film with PET-MAD and D3, 16 runs (178 atoms): 499 to 739 s each on 4 vCPUs (AMD EPYC).", "r²SCAN+rVV10 relaxation of the stack in our DFT code, 16 runs (178 atoms): 115 to 653 s each on 16 vCPUs (AMD EPYC, Intel Xeon)."]}